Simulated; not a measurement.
{"formula": "Ca4NH5", "space_group": "Immm", "property": "relaxed structure and formation energy", "method": {"name": "r²SCAN", "program": "dft", "known_error": "On compounds other than oxides and halides in our tests, it missed measured formation enthalpies by 0.06 eV per atom and volumes by 1.6% on average. Its competing phases and elements may have used any of our builds. Put on one zero, their energies agreed within 0.13 meV per atom in nine of ten, but about one magnetic run in fifty ended in another state."}, "notes": ["A learned potential took the relaxation's first steps, and DFT finished it. No distortion of lower symmetry was looked for, except any that an order of spins or orbitals brings, so the crystal may be unstable against one.", "The hull is built from a list of measured and predicted phases of these elements, in the same method. Most of those were relaxed by a learned potential and then loosely by DFT, which in a few left the potential's cell as it was.", "The formation energy leaves out zero-point energy, which matters with so much hydrogen.", "A label such as Ca1 counts that element's sites, in the structure's order.", "The formation energy is relative to fcc Ca, N₂ molecules and H₂ molecules.", "Our list of phases has no other structure of this formula, so none was compared.", "The gap in r²SCAN is typically 20 to 30% too narrow, by our tests."], "values": {"formation_energy_eV_per_atom": -0.732, "energy_above_hull_meV_per_atom": 52, "cohesive_energy_eV_per_atom": 3.21, "band_gap_eV": 1.77, "gap_is_direct": false, "least_direct_gap_eV": 1.81, "density_g_per_cm3": 1.98, "volume_Å3_per_atom": 15.04, "magnetic_order": "none", "dimensions_of_bonding": 3, "is_polar": false, "nearest_neighbours_Å": {"Ca–H": 2.28, "Ca–N": 2.39}, "neighbours": {"Ca1": "4 H (2 at 2.28 and 2 at 2.46 Å) and 2 N at 2.39 Å (N–Ca–N 97°) [CaH₄N₂ octahedron, uneven bonds, angles 85 to 97°]", "Ca2": "6 H (4 at 2.35 and 2 at 2.42 Å) and 1 N at 2.48 Å", "N": "6 Ca (4 at 2.39 and 2 at 2.48 Å)", "H1": "4 Ca at 2.46 Å", "H2": "4 Ca (1 at 2.28, 2 at 2.35 and 1 at 2.42 Å)"}, "shortest_distances_of_other_pairs_Å": {"Ca–Ca": 3.16}, "lowest_mixture_of_other_formulas": [{"formula": "CaH2", "space_group": "Pnma", "share_of_atoms": 0.6, "formation_energy_eV_per_atom": -0.673, "structure_is_from": "the Materials Project"}, {"formula": "Ca2NH", "space_group": "R-3m", "share_of_atoms": 0.4, "formation_energy_eV_per_atom": -0.949, "structure_is_by_analogy": true}], "energy_above_that_mixture_meV_per_atom": 52}, "structure": {"cell": {"a": 3.588, "b": 6.529, "c": 12.838}, "sites": [["Ca", "4g", 0, 0.2583, 0], ["Ca", "4i", 0, 0, 0.3065], ["N", "2c", 0.5, 0.5, 0], ["H", "2b", 0, 0.5, 0.5], ["H", "8l", 0, 0.2703, 0.1774]], "relaxed_in": "r²SCAN", "before_relaxation": {"source": "a calculated one from the Alexandria database", "space_group": "Immm", "cell": {"a": 3.602, "b": 6.568, "c": 12.865}, "sites": [["Ca", "4g", 0, 0.2585, 0], ["Ca", "4i", 0, 0, 0.306], ["N", "2c", 0.5, 0.5, 0], ["H", "2b", 0, 0.5, 0.5], ["H", "8l", 0, 0.2713, 0.1779]]}}, "notes_on_the_results": {"notes": ["Through its 2 N and 4 H, Ca1 shares edges with 8 Ca, and corners with 6 Ca (Ca–H/N–Ca 131 to 180°). Through its 1 N and 6 H, Ca2 shares edges with 10 Ca, and corners with 3 Ca.", "The Ca₂NH in the mixture lies 4 meV per atom below a measured form, which is in space group Fd-3m (COD 4030718).", "The relaxed crystal is itself among the listed phases, one from Alexandria.", "No moments survive from a start with parallel spins.", "The band gap is indirect, from the zone-boundary point k = (0, 0.5, 0.5) to Γ. The least direct gap lies at Γ. Here k is in the reciprocal axes of the conventional cell."]}, "run_times": {"relaxation_and_ground_state": ["The learned potential PET-MAD, first guess at the structure, which DFT may not use (10 atoms): 12 s on 4 vCPUs (AMD EPYC).", "r²SCAN single point, 2 runs (10 atoms): 19 s (60 k-points, spin-polarised) and 21 s (288 k-points) on 4 vCPUs (Intel Xeon).", "r²SCAN relaxation (10 atoms, 60 k-points, 5 steps): 16 s on 4 vCPUs (Intel Xeon).", "r²SCAN single point with band energies, 2 runs (10 atoms, 60 k-points): 15 s (bands at 39 k-points) and 16 s (bands at 97 k-points) on 4 vCPUs (Intel Xeon).", "Together these used 6.6 vCPU-minutes."]}}